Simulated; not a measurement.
{"formula": "SrZnSn(PO4)2", "space_group": "P-1", "property": "point defect", "of": {"defect": "Sb on Sn's site"}, "method": {"name": "HSE06 supercell at one k-point, with the atoms held where r²SCAN left them after a search in PBEsol, and corrected for its size", "program": "VASP 6.6.1, with our DFT code for the band gap and the permittivities, and pydefect 0.10.1 for the correction"}, "notes": ["Charges from +1 to −3 were calculated, in a supercell of 52 atoms whose images lie 9.5 Å apart. There, at one mean-value k-point, away from Γ, VASP relaxed 20 defect structures with PBEsol, and then, with r²SCAN, the best at each charge that the defect held. A relaxation stops, often at its first step in the second functional, once it is predicted to gain under 4 meV more in the first or 8 meV in the second, and that gain is counted. One that runs out of steps may have up to 50 meV left. The size correction (after Kumagai and Oba) uses a static permittivity of 6.6 to 11.1 by axis.", "No charge more positive than +1 was calculated, so this Sb was never pentavalent, and a level may be missing low in the gap. Only the nearest neighbours are listed, so longer bonds may be left out.", "The remaining notes are on the crystal's structure and ground state.", "The gap in r²SCAN is typically 20 to 30% too narrow, by our tests."], "caution": "Some of these results are doubtful; see the notes after them.", "structure": {"cell": {"a": 5.343, "b": 8.291, "c": 9.474, "alpha": 109.89, "beta": 106.34, "gamma": 93.36}, "sites": [["Sr", "2i", 0.1144, 0.2622, 0.5089], ["Zn", "2i", 0.399, 0.6959, 0.8895], ["Sn", "2i", 0.0083, 0.8383, 0.1144], ["P", "2i", 0.1807, 0.5184, 0.245], ["P", "2i", 0.4513, 0.9776, 0.7365], ["O", "2i", 0.0516, 0.6052, 0.9014], ["O", "2i", 0.1328, 0.7083, 0.2697], ["O", "2i", 0.1704, 0.4918, 0.3937], ["O", "2i", 0.2441, 0.0419, 0.6331], ["O", "2i", 0.3048, 0.8215, 0.7501], ["O", "2i", 0.3061, 0.0676, 0.3169], ["O", "2i", 0.4473, 0.4982, 0.2125], ["O", "2i", 0.4055, 0.8735, 0.0958]], "relaxed_in": "r²SCAN", "starting_structure": "a calculated one from the Alexandria database"}, "values": {"host_band_gap_eV": 4.52, "stable_charges": null, "transition_levels": [{"charges": "+1/-1", "above_valence_band_eV": 2.91, "below_conduction_band_eV": 1.62}, {"charges": "-1/-3", "above_valence_band_eV": null, "below_conduction_band_eV": null}]}, "ground_state": {"method": "r²SCAN", "program": "our DFT code", "energy_above_hull_meV_per_atom": 38, "magnetic_order": "none"}, "notes_on_the_results": {"notes": ["VASP then ran HSE06 on five of the defect's structures and on the perfect cell, with the atoms held. Those are the states that were stable in r²SCAN or might become so, and the hybrid hasn't tested any other charge. The valence-band top is the perfect cell's highest level, moved by r²SCAN's step from its k-point to the true top, and the gap of 4.5 eV is HSE06's by our DFT code. These values leave out spin–orbit coupling, which hardly changes the ground state's gap.", "The study in r²SCAN has these doubts. At a charge of −3, but for the move of the conduction-band bottom to HSE06's, electrons are bound hardly more deeply than in the perfect crystal, if at all, and may lie on the host. So that charge isn't counted. Whether a charge more negative than −1 is stable isn't known, since that turns on an energy that this method can't give. The hybrid ran only on its structures, so a level beside a charge of −3 isn't settled here either.", "As the Fermi level rises through the gap, the defect's charge seems to go from +1 to −1, then −3. (+1/−1) lies 2.91 eV above the valence-band top and 1.62 eV below the conduction-band bottom. It takes more than one electron at once (negative U), and there the charge 0 lies 0.20 eV higher. (−1/−3) isn't settled, and came out 3.55 eV above the valence-band top and 0.97 eV below the conduction-band bottom. It takes more than one electron at once (negative U), and there the charge −2 lies 0.37 eV higher.", "Counting from the valence-band top, the study from r²SCAN's energies, in the same gap, has (+1/−1) at 2.83 eV; (−1/−3) at 3.51 eV. Not all of that study's levels are settled.", "At a charge of +1, it has 4 O at 1.98 to 2.30 Å, where Sn had 4 O at 2.09 to 2.35 Å. At a charge of −1, it has 2 O at 2.07 to 2.21 Å, where Sn had 4 O at 2.09 to 2.35 Å (of which 2 O are now 2.80 to 3.16 Å away), and lies 0.6 Å off the site. At a charge of −3, it has 2 O at 2.32 to 2.39 Å and 1 Zn at 2.46 Å, where Sn had 4 O at 2.09 to 2.35 Å (of which 3 O are now 3.12 to 3.40 Å away), and lies 1.1 Å off the site, and one Sn atom has moved 1.4 Å towards the defect's site.", "HSE06 often makes so wide a gap too narrow, by a few tenths of an eV or, in the widest, by over 2 eV, so levels may lie further from one edge or both than is given, and one just inside the true gap may be missed."], "on_the_method": {"known_error": "Twenty donors' levels were 0.13 eV from measured ones on average, but the eight deeper than 0.1 eV were 0.3 off and the worst 1.2."}}, "run_times": {"this_property": ["Our DFT code, r²SCAN single point (26 atoms, 36 k-points): 8 s on 16 vCPUs (Intel Xeon).", "Our DFT code, HSE06 single point with band energies (26 atoms, 16 k-points, bands at 2 k-points): 76 s on 16 vCPUs (AMD EPYC).", "Our DFT code, r²SCAN single point with band energies (26 atoms, 54 k-points, bands at 4 k-points): 6 s on 16 vCPUs (AMD EPYC).", "Our DFT code, r²SCAN DFPT Γ-point phonons, permittivity and Born charges with their ground state (26 atoms, 36 k-points, further k-points of its own for the field's response): 1.9 min on 16 vCPUs (Intel Xeon).", "pydefect, finite-size charge corrections, 25 runs: 2 to 3 s each on 4 vCPUs, summing to 56 s.", "Its runs, timed or not, include those on the perfect crystal, and the semilocal search for the defect's structures."]}}